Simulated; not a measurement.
{"formula": "NiC6N2H4Br2", "space_group": "Pmc2_1", "property": "band gap", "method": {"name": "HSE06, without phonons or spin–orbit coupling", "program": "dft", "known_error": "In our tests on 44 magnetic insulators of 3d metals, HSE06 missed the measured gap, mostly an edge of absorption, by 0.7 eV on average, and was usually too wide."}, "notes": ["The least direct gap is taken within one spin.", "Excitations within a partly filled d shell can absorb light far below this gap.", "Coordinates of k are in the reciprocal axes of the conventional cell.", "The remaining notes are on the crystal's structure and ground state.", "r²SCAN+rVV10 can choose the wrong magnetic order, or give one to a crystal that really has none."], "caution": "The crystal's structure or ground state is in some doubt; see the notes after the results.", "values": {"band_gap_eV": 2.77, "gap_type": "between opposite spins", "valence_top_at": "zone-boundary point k = (0, 0.5, 0)", "conduction_bottom_at": "zone-boundary point k = (0.5, 0.5, 0)", "least_direct_gap_eV": 3.18, "least_direct_gap_at": "zone-boundary point k = (0.5, 0, 0)"}, "structure": {"cell": {"a": 3.682, "b": 7.131, "c": 15.83}, "sites": [["Ni", "2a", 0, 0.101, 0], ["C", "2a", 0, 0.1426, 0.3364], ["C", "2a", 0, 0.1591, 0.1841], ["C", "2a", 0, 0.2517, 0.2617], ["C", "2a", 0, 0.4394, 0.1123], ["C", "2a", 0, 0.448, 0.2637], ["C", "2a", 0, 0.459, 0.6872], ["N", "2a", 0, 0.0492, 0.3958], ["N", "2a", 0, 0.2512, 0.1108], ["H", "2a", 0, 0.0078, 0.1807], ["H", "2a", 0, 0.3077, 0.684], ["H", "2a", 0, 0.4772, 0.8233], ["H", "2a", 0, 0.4906, 0.5517], ["Br", "2b", 0.5, 0.1172, 0.5569], ["Br", "2b", 0.5, 0.311, 0.9386]], "relaxed_in": "r²SCAN+rVV10", "starting_structure": "a measured one from the Crystallography Open Database"}, "ground_state": {"method": "r²SCAN+rVV10", "program": "dft", "energy_above_hull_meV_per_atom": 246, "band_gap_eV": 1.81, "magnetic_order": "ferromagnetic", "kind_of_order_is_decided_in_this_method": false}, "notes_on_the_results": {"notes": ["The valence top is in the majority spin, and the conduction bottom in the other.", "The remaining notes are on the crystal's structure and ground state.", "The magnetic order is undecided, since the lowest states are too close to rank with confidence."]}, "run_times": {"this_property": ["HSE06 single point with band energies (30 atoms, 24 k-points, bands at 8 k-points, spin-polarised): 2.4 min on 16 vCPUs (AMD EPYC)."]}}